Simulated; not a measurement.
{"material": "amorphous Zr₅₈Si₂₃Ti₁₉ oxide", "nominal_atomic_percent": {"O": 66.67, "Si": 7.67, "Ti": 6.33, "Zr": 19.33}, "how_its_cells_were_made": "The learned potential PET-MAD-S 1.6 cooled 6 melts of about 100 atoms (starting temperature 3500 to 4400 K) at 77 to 97 K/ps, with its pressure corrected to DFT's, to 45% of their starting temperature, and then to 300 K in a few ps. VASP, in r²SCAN+rVV10 without spin, then relaxed each glass's atoms and volume at 0 K. Springs kept the hot anions from pairing. So fast a quench leaves more disorder than a real glass has, and the composition may really crystallise or unmix.", "cell": "Number 3 of 6. One cell's values scatter about the glass's.", "atoms_in_the_cell": {"O": 68, "Si": 8, "Ti": 6, "Zr": 20}, "structure": {"method": "A learned potential's quench, last relaxed in r²SCAN+rVV10 by our DFT code.", "cubic_cell_side_angstrom": 10.735, "positions_angstrom": {"O": [[6.0, 6.53, 5.15], [4.68, 1.4, 7.81], [8.59, 1.51, 7.12], [7.29, 8.37, 3.82], [10.37, 2.98, 4.07], [5.92, 4.4, 1.01], [1.73, 1.47, 1.19], [0.94, 5.39, 4.24], [6.05, 6.38, 2.51], [3.3, 3.07, 6.23], [1.81, 10.01, 10.52], [9.7, 10.69, 9.1], [6.59, 2.33, 5.46], [3.62, 0.74, 3.24], [9.3, 2.24, 0.13], [1.41, 3.66, 9.81], [6.4, 0.12, 6.84], [8.6, 5.99, 4.73], [7.34, 9.76, 8.79], [5.26, 2.58, 2.86], [8.38, 7.92, 1.44], [2.98, 10.15, 7.51], [7.9, 3.78, 3.9], [9.14, 3.86, 6.22], [5.11, 6.43, 8.26], [2.97, 6.57, 6.34], [5.0, 4.28, 4.68], [2.09, 9.19, 4.71], [3.23, 5.0, 1.19], [8.73, 4.73, 1.57], [1.25, 8.42, 8.34], [8.77, 10.72, 4.91], [7.7, 8.51, 6.43], [4.93, 8.95, 7.44], [2.33, 8.0, 1.65], [0.98, 5.88, 0.21], [2.55, 1.18, 9.35], [3.81, 10.25, 0.92], [8.38, 10.53, 0.88], [2.15, 6.11, 8.79], [0.54, 4.07, 1.96], [0.47, 1.73, 8.16], [3.6, 8.09, 9.99], [4.19, 1.8, 0.37], [6.75, 4.82, 9.62], [9.76, 3.72, 8.75], [7.43, 6.04, 7.35], [6.22, 10.59, 2.68], [1.1, 3.96, 6.91], [7.15, 2.19, 9.06], [9.32, 8.15, 8.38], [3.92, 3.85, 9.25], [10.15, 9.31, 2.78], [10.35, 5.91, 7.49], [10.48, 8.34, 0.2], [6.03, 3.95, 7.26], [0.77, 0.69, 4.04], [4.32, 0.14, 5.51], [7.03, 7.55, 10.05], [0.05, 10.33, 6.63], [4.69, 8.42, 3.75], [2.86, 3.28, 3.68], [8.59, 1.42, 2.73], [6.71, 1.77, 0.86], [9.26, 5.93, 10.19], [10.5, 6.7, 2.45], [3.35, 5.94, 3.56], [10.28, 8.21, 5.24]], "Si": [[4.63, 10.58, 7.13], [6.23, 5.26, 8.18], [2.79, 0.77, 0.2], [10.0, 8.05, 1.76], [10.29, 4.28, 7.28], [2.89, 8.9, 0.44], [8.27, 1.41, 1.14], [5.99, 7.43, 3.82]], "Ti": [[0.36, 9.84, 4.84], [3.63, 9.82, 4.11], [9.46, 1.81, 8.83], [6.52, 1.88, 7.34], [5.11, 0.98, 1.93], [2.58, 4.97, 10.15]], "Zr": [[0.19, 6.97, 9.28], [1.19, 10.47, 8.46], [2.61, 4.97, 5.29], [4.46, 2.22, 4.74], [1.3, 2.27, 2.94], [9.15, 7.09, 6.27], [5.69, 3.03, 10.26], [7.36, 5.97, 0.64], [3.19, 7.75, 7.93], [6.91, 4.74, 5.41], [10.24, 4.29, 0.16], [8.72, 2.12, 4.82], [8.54, 9.02, 10.22], [8.67, 10.15, 7.1], [9.71, 4.83, 3.44], [2.48, 2.79, 8.1], [4.7, 4.64, 2.63], [1.77, 6.09, 2.31], [6.59, 7.99, 8.06], [8.14, 9.94, 3.08]]}}, "density": {"method": "The volume that VASP's r²SCAN+rVV10 gave after the learned potential's quench.", "known_error": "It was 4% from the measured density (root mean square) in 45 oxide glasses and dense films.", "g_per_cm3": 4.6}, "thermal_conductivity": {"method": "Calculated by the harmonic theory of Allen and Feldman, in r²SCAN+rVV10 without spin, by our plane-wave PAW DFT code. That relaxed the cell's atoms again at its volume, to 0.003 eV/Å, and found its force constants by perturbation theory, at 500 eV and Γ. They were interpolated to 4×4×4 wavevectors, with the long-ranged forces of the Born charges. A mode's diffusivity sums its couplings to the others by the heat flux, and we gave that sum's delta function a Gaussian's standard deviation of 1.2 meV, which is four spacings of the lower half of the modes. The modes have Bose–Einstein statistics, and the structure is frozen at every temperature. Anharmonicity, the long free paths of sound waves, any electrons' heat and a film's interfaces are left out.", "known_error": "It usually reads low, and it failed its check on films. For about 55 bulk oxide glasses at room temperature, it gave a median 0.8 of the measured value, and 0.65 to 1.1 for eight in ten. About a quarter of those were measured as diffusivities, which we multiplied by our own heat capacities. For 19 oxide and nitride films the median was 0.8 too, but that range was 0.5 to 1.6, and it predicted the changes between one laboratory's films no better than assuming none. In–Zn and In–Ga–Zn oxides read 0.45 to 0.75, and no oxide of Hf or Zr could be checked. Other temperatures are nearly unchecked, and the cold values can be much lower still, as Si₃N₄'s was at 100 K.", "at_300_k_w_per_m_k": 0.948, "along_x_y_and_z_at_300_k_w_per_m_k": [0.85, 0.989, 1.0], "by_temperature_w_per_m_k": {"100 K": 0.441, "150 K": 0.632, "200 K": 0.771, "250 K": 0.873, "300 K": 0.948, "400 K": 1.04, "500 K": 1.1, "600 K": 1.13}}, "dielectric_response": {"method": "Perturbation theory in r²SCAN+rVV10 by our DFT code, on a shifted 2×2×2 mesh, with the ions' part from the harmonic modes at Γ. One soft mode can dominate that part in a cell.", "known_error": "These weren't themselves checked against measurements. In 356 oxide cells both constants were a median 2% above those of a method in VASP, whose static constant erred by about 25% against measured oxides. That one was 1.6 to 1.8 times too high for five of nine films with much La or Zr, and only 0.4 to 0.6 of the four highest measured constants, those of Nb₂O₅, SrTa₂O₆, LaLuO₃ and a bismuth borate.", "electronic_dielectric_constant": 4.27, "static_dielectric_constant": 17.9, "mean_born_charges_e": {"O": -2.36, "Si": 3.76, "Ti": 4.71, "Zr": 5.11}}, "run_times": ["r²SCAN+rVV10 relaxation, perturbation theory with a field and Allen–Feldman sums in our DFT code (102 atoms): 718 s on 16 vCPUs (AMD EPYC)."]}